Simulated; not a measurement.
{"capacitor": "A film of polar (Pca2₁) Hf₀.₅Zr₀.₅O₂ (111), 6 cation planes thick, at the polar bulk's lattice, between Ir(111) electrodes, with 1 O removed for each outermost cation at the top face", "model": "It's a periodic stack at 0 K, which starts as one domain with abrupt, coherent interfaces, though the search may move their outermost anions. One slab of the electrode joins the film's top to the next image's bottom, which shorts the capacitor. The cell's area is 45.3 Å², each plane has 4 of the film's cations, and the electrodes are strained onto it. The alloy is one ordered arrangement, with the same composition in every layer, so its gap can differ from a random alloy's. Unless a change is named, the film starts stoichiometric, with each face ending in a whole plane of O, one for each outermost cation. Its polar axis is at about 55° to its normal. Polarisation is counted from the cubic fluorite's, with every O kept between its two planes of cations.", "method": "Plane-wave PAW DFT in VASP 6.6.1 at 520 eV, with 4 irreducible k-points, Gaussian smearing of 0.15 eV and no spin. For each face the learned potential PET-MAD proposed structures, from a basin-hopping search of the registry and the outermost atoms' places, at one orientation of the electrode. Where it found several low ones, they were ranked by three DFT steps each, in a film of 4 cation planes whose middle was held as in the bulk. The whole stack's atoms and its third cell vector were then relaxed in r²SCAN+rVV10, with PET-MAD proposing the steps. Every other method is a single point on that structure. A barrier is the distance from the Fermi level to the film's band edge, extrapolated to its outermost cations along the straight line of the electrostatic potential at its middle's atoms, whose slope is the field. In a polar (001) fluorite that line is fitted with a tail from each face, which falls to 31% a plane, so its field is the one that the middle would have without the faces' distortions. r²SCAN+rVV10's edges are those of a crystal that repeats the film's middle, on a Γ-centred mesh and without spin–orbit coupling. Each other method's edges are those, moved by its difference from r²SCAN+rVV10 in the bulk. r²SCAN+rVV10, PBEsol, LDA and RPBE, whose gaps are too small, are each self-consistent in the whole stack, as is TASK, whose gap is wider. The values with HSE06's edges keep r²SCAN+rVV10's potential and Fermi level in the stack. The polarisation is the Berry phase of the crystal that repeats the middle, and the displacement field adds the electrons' response to the film's field, by PBEsol's optical permittivity. A layer's offset is null where it lacks a fifth or more of the bulk's anions. A contact is a pair within 1.2 times the sum of its covalent radii, and isn't a bond where anions lie between two metals.", "known_errors": "These ideal interfaces miss our marks against measured ones, which are rough, oxidised and full of defects. Our 52 barriers with HSE06's edges are a mean of 0.6 eV (28%) off, counting three that we couldn't calculate as wholly wrong, and their changes between electrodes 0.47 eV (94%), with 71% of signs right. In GaN the Fermi level always came out too near the valence band, by up to 1.2 eV. In our own tests, HSE06 in the whole stack differed from its edges alone by a mean of 0.15 eV, and by up to 0.7 (25%). An electrode twice as thick moved two stacks' barriers by up to 0.07 eV (3%), and Quantum ESPRESSO matched VASP's PBEsol barriers to a mean of 0.01 eV (under 1%). The barriers' changes on switching also miss our mark. Eight are a mean of 0.7 eV (130%) from measured ones, which is worse than guessing no change. SrRuO₃'s screening length on BaTiO₃ is 2.1 and 3.4 times two measured ones. An electrode twice as thick moved two stacks' changes by 0.05 eV (14 and 10%). The four built-in voltages that we checked against measurements were a mean of 1.3 V (about 190%) off, and two had the wrong sign. These energies have no measured values to be checked against. Faces of nearly the same energy can have very different barriers, and the search can miss a lower one. Between HfO₂, Hf₀.₅Zr₀.₅O₂ and ZrO₂ on one electrode, beyond the usual shift between those films, 30% of the barriers differed by over 0.25 eV (14% of their mean), and the worst by 2.5 eV, which can reverse the change on switching. So such a difference may come from the face that was found, and not from the film or electrode.", "numerical_checks": {"polarised_upwards": "The relaxation took 5 DFT points, and left a largest force of 0.017 eV/Å. A single point with spin ended with no moment over 0.05 µB. A finer k-mesh moves PBEsol's barriers by up to 0.006 eV (0.1% of its gap), and the voltage across the film from -0.565 to -0.555 V (by 2%).", "polarised_downwards": "The relaxation took 5 DFT points, and left a largest force of 0.017 eV/Å. A single point with spin ended with no moment over 0.05 µB. A finer k-mesh moves PBEsol's barriers by up to 0.015 eV (0.4% of its gap), and the voltage across the film from -0.493 to -0.495 V (by 0%)."}, "the_film's_bulk": {"lattice": "stress-free", "atoms_in_its_cell": 12, "that_cell's_r²SCAN+rVV10_edges_A": [5.245, 5.035, 5.057], "angles_deg": [90.0, 90.0, 90.0], "gaps_eV": {"r²SCAN+rVV10": 4.59, "PBEsol": 4.03, "LDA": 3.97, "RPBE": 4.14, "TASK": 5.33, "HSE06": 5.75}, "the_polar_phase's_r²SCAN+rVV10_polarisation_across_the_film_uC_per_cm2": 31.9, "its_PBEsol_optical_permittivity": 5.31}, "the_electrodes": {"crystal": "fcc Ir", "face": "Ir(111)", "r²SCAN+rVV10_bulk_a_b_c_A": [3.847, 3.847, 3.847], "principal_strains_to_fit_the_film_percent": [1.8, -0.8], "atomic_planes": 5, "atoms_in_its_first_plane": {"Ir": 7}}, "on_switching": {"about": "Each polarity has its own lowest interfaces, so these include any change in their bonding or registry, which a real electrode may not follow. The effective screening length is ε₀ times the barrier's change over the displacement field's, and is negative where that bonding outweighs the imperfect screening.", "the_bottom_electrode": {"electron_barrier_with_the_polarisation_pointing_away_less_towards_it_eV": {"r²SCAN+rVV10": -0.2, "PBEsol": -0.17, "LDA": -0.18, "RPBE": -0.19, "TASK": -0.23, "the_methods_agree_in_sign": "yes", "PBEsol_on_a_finer_k-mesh": -0.16}, "r²SCAN+rVV10_effective_screening_length_A": -0.029}, "the_top_electrode": {"electron_barrier_with_the_polarisation_pointing_away_less_towards_it_eV": {"r²SCAN+rVV10": 0.29, "PBEsol": 0.25, "LDA": 0.25, "RPBE": 0.25, "TASK": 0.36, "the_methods_agree_in_sign": "yes", "PBEsol_on_a_finer_k-mesh": 0.23}, "r²SCAN+rVV10_effective_screening_length_A": 0.042}, "built-in_voltage_as_the_top's_electron_barrier_less_the_bottom's_interpolated_to_no_displacement_field_V": {"r²SCAN+rVV10": -0.62, "PBEsol": -0.54, "LDA": -0.53, "RPBE": -0.54, "TASK": -0.77, "the_methods_agree_in_sign": "yes"}, "mean_of_the_two_electron_barriers_upwards_less_downwards_eV": {"r²SCAN+rVV10": -0.25, "PBEsol": -0.21, "LDA": -0.21, "RPBE": -0.22, "TASK": -0.29, "the_methods_agree_in_sign": "yes"}, "energy_polarised_upwards_less_downwards_J_per_m2": {"r²SCAN+rVV10": 0.45, "PBEsol": 0.46, "LDA": 0.48, "RPBE": 0.33, "the_methods_agree_in_sign": "yes", "PBEsol_on_a_finer_k-mesh": 0.46}, "r²SCAN+rVV10_voltage_on_the_top_electrode_that_would_make_both_equally_stable_to_first_order_V": -0.73}, "what_the_change_does": {"about": "These are against the same capacitor with no change. The changed face was searched afresh, so they include any change in its reconstruction or registry, which can outweigh a small change's own effect. The O goes to O₂ at 0 K, with no zero-point energy or correction of the molecule's binding.", "without_the_change": "It stays polar, with 106% of the bulk's polarisation across its middle.", "polarised_upwards": {"outcome": "It stays polar, with 74% of the bulk's polarisation across its middle.", "shift_of_the_top's_electron_barrier_eV": {"r²SCAN+rVV10": -0.95, "PBEsol": -0.82, "LDA": -0.81, "RPBE": -0.83, "TASK": -1.14, "the_methods_agree_in_sign": "yes"}, "energy_of_the_change_eV_for_each_atom_removed": {"r²SCAN+rVV10": 3.81, "PBEsol": 3.51, "LDA": 3.97, "RPBE": 2.96, "the_methods_agree_in_sign": "yes", "PBEsol_on_a_finer_k-mesh": 3.51}}, "polarised_downwards": {"outcome": "It stays polar, with 120% of the bulk's polarisation across its middle.", "shift_of_the_top's_electron_barrier_eV": {"r²SCAN+rVV10": -0.52, "PBEsol": -0.45, "LDA": -0.44, "RPBE": -0.44, "TASK": -0.64, "the_methods_agree_in_sign": "yes"}, "energy_of_the_change_eV_for_each_atom_removed": {"r²SCAN+rVV10": 3.49, "PBEsol": 3.18, "LDA": 3.63, "RPBE": 2.73, "the_methods_agree_in_sign": "yes", "PBEsol_on_a_finer_k-mesh": 3.18}}}, "polarised_upwards": {"outcome": "It stays polar, with 74% of the bulk's polarisation across its middle.", "between_the_outermost_cation_planes_A": 14.8, "barriers_at_the_bottom_and_top_eV": {"HSE06's edges on r²SCAN+rVV10's line-up": {"for_electrons": [2.41, 1.75], "for_holes": [3.3, 3.95]}, "r²SCAN+rVV10": {"for_electrons": [1.99, 1.33], "for_holes": [2.56, 3.22]}, "PBEsol": {"for_electrons": [1.71, 1.14], "for_holes": [2.27, 2.84]}, "LDA": {"for_electrons": [1.65, 1.09], "for_holes": [2.28, 2.83]}, "RPBE": {"for_electrons": [1.77, 1.21], "for_holes": [2.33, 2.89]}, "TASK": {"for_electrons": [2.38, 1.57], "for_holes": [2.9, 3.71]}, "PBEsol_on_a_finer_k-mesh": {"for_electrons": [1.7, 1.15], "for_holes": [2.28, 2.83]}}, "upward_field_in_the_film_MV_per_cm": {"r²SCAN+rVV10": -4.4, "PBEsol": -3.8, "LDA": -3.7, "RPBE": -3.8, "TASK": -5.5}, "r²SCAN+rVV10_in_the_middle": {"upward_polarisation_of_its_structure_at_no_field_uC_per_cm2": 23.8, "upward_displacement_field_uC_per_cm2": 21.7, "strain_across_the_film_percent": 0.3}, "r²SCAN+rVV10_cation_planes_from_the_bottom": {"height_A": [0.0, 2.95, 5.9, 8.86, 11.82, 14.8], "cations'_offset_above_their_layer's_anions_A": [0.09, 0.14, 0.13, 0.13, 0.12, null], "that_offset_in_the_bulk_A": [0.17, 0.17, 0.17, 0.17, 0.17, 0.17], "states_at_the_Fermi_level_per_eV_and_cation": [0.051, 0.0031, 0.0002, 0.00038, 0.0085, 0.16], "cations'_mean_Bader_charge_e": [2.6, 2.67, 2.67, 2.67, 2.67, 2.14]}, "r²SCAN+rVV10_interfaces": {"bottom": {"outermost_cations_to_the_electrode's_first_plane_A": 2.92, "that_plane's_buckling_A": 0.14, "outermost_non-metals'_heights_beyond_those_cations_A": {"O": [0.35, 0.73, 0.83, 0.98]}, "contacts_from_the_film_to_the_electrode": [{"pair": "O–Ir", "per_nm2": 8.8, "shortest_and_mean_A": [1.98, 2.16]}, {"pair": "Hf–Ir", "per_nm2": 15.5, "shortest_and_mean_A": [2.95, 3.43]}, {"pair": "Zr–Ir", "per_nm2": 13.3, "shortest_and_mean_A": [3.03, 3.36]}], "Bader_charge_of_the_electrode's_nearer_half_e_per_nm2": 0.52, "outermost_non-metals'_mean_Bader_charges_e": {"O": -1.22}, "search": "PET-MAD relaxed 192 structures, and DFT tried 2. In J/m² over the chosen one they had 0.00, 0.03 in r²SCAN+rVV10, roughly, and 0.00, 0.07 on PET-MAD."}, "top": {"outermost_cations_to_the_electrode's_first_plane_A": 2.24, "that_plane's_buckling_A": 0.47, "contacts_from_the_film_to_the_electrode": [{"pair": "Zr–Ir", "per_nm2": 17.7, "shortest_and_mean_A": [2.52, 2.93]}, {"pair": "Hf–Ir", "per_nm2": 22.1, "shortest_and_mean_A": [2.6, 3.17]}], "Bader_charge_of_the_electrode's_nearer_half_e_per_nm2": -7.85, "search": "Of 192 structures relaxed on PET-MAD, no other was distinct and low enough to try in DFT."}}, "r²SCAN+rVV10_structure": {"formula": "O44Hf12Zr12Ir35", "cell_A": [[-3.486, 6.227, 0.0], [-7.27, 0.0, 0.0], [-1.306, 0.877, 28.85]], "only_these_atoms_are_printed": "those from 0.7 Å inside the outermost cations' planes to 3.7 Å outside", "atoms_x_y_z_A": "Ir -6.45 0.15 -2.99; Ir -5.86 2.77 -2.96; Ir -7.93 4.56 -2.96; Ir -3.88 1.00 -2.93; Ir -1.22 1.87 -2.89; Ir -5.34 5.44 -2.86; Ir -3.29 3.69 -2.85; O -7.90 4.47 -0.98; O -1.10 1.64 -0.83; O -3.34 4.14 -0.73; O -5.51 5.34 -0.45; O -5.67 1.19 -0.35; Hf -3.55 6.19 -0.18; Zr -3.92 0.01 -0.04; Zr -5.21 3.17 -0.03; Hf -8.98 3.23 0.24; O -3.45 2.01 0.60; O -5.05 5.33 14.10; Hf -6.84 4.36 14.70; Zr -3.15 4.34 14.73; Hf -4.89 1.48 14.85; Zr -0.99 1.12 14.89; Ir -8.73 3.87 16.71; Ir -4.12 3.04 16.99; Ir -3.51 5.71 16.99; Ir -6.71 2.14 17.08; Ir -2.16 1.26 17.13; Ir -6.14 4.82 17.16; Ir -4.67 0.31 17.18"}}, "polarised_downwards": {"outcome": "It stays polar, with 120% of the bulk's polarisation across its middle.", "between_the_outermost_cation_planes_A": 14.73, "barriers_at_the_bottom_and_top_eV": {"HSE06's edges on r²SCAN+rVV10's line-up": {"for_electrons": [2.61, 2.05], "for_holes": [3.12, 3.69]}, "r²SCAN+rVV10": {"for_electrons": [2.19, 1.62], "for_holes": [2.39, 2.96]}, "PBEsol": {"for_electrons": [1.88, 1.39], "for_holes": [2.13, 2.62]}, "LDA": {"for_electrons": [1.83, 1.34], "for_holes": [2.14, 2.62]}, "RPBE": {"for_electrons": [1.96, 1.46], "for_holes": [2.17, 2.67]}, "TASK": {"for_electrons": [2.61, 1.93], "for_holes": [2.7, 3.38]}, "PBEsol_on_a_finer_k-mesh": {"for_electrons": [1.87, 1.37], "for_holes": [2.14, 2.64]}}, "upward_field_in_the_film_MV_per_cm": {"r²SCAN+rVV10": -3.9, "PBEsol": -3.4, "LDA": -3.3, "RPBE": -3.4, "TASK": -4.6}, "r²SCAN+rVV10_in_the_middle": {"upward_polarisation_of_its_structure_at_no_field_uC_per_cm2": -38.4, "upward_displacement_field_uC_per_cm2": -40.2, "strain_across_the_film_percent": -0.1}, "r²SCAN+rVV10_cation_planes_from_the_bottom": {"height_A": [0.0, 2.92, 5.87, 8.82, 11.76, 14.73], "cations'_offset_above_their_layer's_anions_A": [-0.26, -0.19, -0.2, -0.2, -0.2, null], "that_offset_in_the_bulk_A": [-0.17, -0.17, -0.17, -0.17, -0.17, -0.17], "states_at_the_Fermi_level_per_eV_and_cation": [0.076, 0.0044, 0.00025, 0.00029, 0.0061, 0.16], "nearest_phase_of_each_layer": ["polar downwards, but distorted", "polar downwards", "polar downwards", "polar downwards", "polar downwards", null], "cations'_mean_Bader_charge_e": [2.54, 2.67, 2.67, 2.67, 2.67, 2.24]}, "r²SCAN+rVV10_interfaces": {"bottom": {"outermost_cations_to_the_electrode's_first_plane_A": 2.74, "that_plane's_buckling_A": 0.17, "outermost_non-metals'_heights_beyond_those_cations_A": {"O": [-0.37, 0.6, 0.69, 0.76]}, "contacts_from_the_film_to_the_electrode": [{"pair": "O–Ir", "per_nm2": 6.6, "shortest_and_mean_A": [2.03, 2.09]}, {"pair": "Zr–Ir", "per_nm2": 15.5, "shortest_and_mean_A": [2.86, 3.29]}, {"pair": "Hf–Ir", "per_nm2": 13.3, "shortest_and_mean_A": [2.92, 3.25]}], "Bader_charge_of_the_electrode's_nearer_half_e_per_nm2": -1.43, "outermost_non-metals'_mean_Bader_charges_e": {"O": -1.24}, "search": "PET-MAD relaxed 192 structures, and DFT tried 3. In J/m² over the chosen one they had 0.00, 0.08, 0.00 in r²SCAN+rVV10, roughly, and 0.00, 0.04, 0.06 on PET-MAD."}, "top": {"outermost_cations_to_the_electrode's_first_plane_A": 2.33, "that_plane's_buckling_A": 0.33, "contacts_from_the_film_to_the_electrode": [{"pair": "O–Ir", "per_nm2": 2.2, "shortest_and_mean_A": [2.33, 2.33]}, {"pair": "Hf–Ir", "per_nm2": 17.7, "shortest_and_mean_A": [2.55, 3.02]}, {"pair": "Zr–Ir", "per_nm2": 17.7, "shortest_and_mean_A": [2.62, 3.05]}], "Bader_charge_of_the_electrode's_nearer_half_e_per_nm2": -6.38, "search": "Of 192 structures relaxed on PET-MAD, no other was distinct and low enough to try in DFT."}}, "r²SCAN+rVV10_structure": {"formula": "Hf12Zr12O44Ir35", "cell_A": [[-3.486, 6.227, 0.0], [-7.27, 0.0, 0.0], [2.844, 2.651, 28.677]], "only_these_atoms_are_printed": "those from 0.7 Å inside the outermost cations' planes to 3.7 Å outside", "atoms_x_y_z_A": "Ir -8.21 2.05 -2.81; Ir -6.16 0.28 -2.80; Ir -5.58 2.93 -2.78; Ir -7.66 4.72 -2.74; Ir -2.96 3.82 -2.74; Ir -3.53 1.20 -2.69; Ir -4.95 5.66 -2.64; O -5.77 2.83 -0.76; O -7.86 4.48 -0.69; O -4.37 6.09 -0.60; Zr -9.78 4.93 -0.09; Hf -5.95 4.83 -0.03; Zr -7.61 1.94 -0.02; Hf -4.09 1.92 0.13; O -2.21 2.66 0.37; O -5.82 0.72 0.57; O -7.44 4.23 14.13; Hf -1.88 3.00 14.63; Zr -5.68 3.14 14.71; Zr -3.61 0.02 14.79; Hf -7.29 0.28 14.79; O -5.37 1.01 14.81; Ir -7.50 2.29 16.86; Ir -9.52 4.11 17.02; Ir -2.80 1.46 17.04; Ir -5.44 0.54 17.10; Ir -4.32 5.81 17.10; Ir -6.85 4.92 17.11; Ir -4.84 3.19 17.19"}}, "run_times": ["r²SCAN+rVV10 relaxation of the film's bulk crystal in VASP (12 atoms): 830 s on 32 vCPUs (AMD EPYC).", "r²SCAN+rVV10, PBEsol, LDA, RPBE, TASK band edges of the film's bulk crystal in VASP (12 atoms): 117 s on 32 vCPUs (AMD EPYC).", "HSE06 band edges of the film's bulk crystal in VASP (12 atoms): 3,415 s on 32 vCPUs (AMD EPYC).", "r²SCAN+rVV10 Berry phases and PBEsol optical permittivity of the film's bulk crystal in VASP (12 atoms): 938 s on 32 vCPUs (AMD EPYC).", "r²SCAN+rVV10 relaxation of an electrode's bulk crystal in VASP (4 atoms): 359 s on 16 vCPUs (AMD EPYC).", "r²SCAN+rVV10 relaxation and single points of a molecule in VASP (2 atoms): 313 s on 16 vCPUs (AMD EPYC).", "search for an interface's structure with the learned potential PET-MAD, 4 runs (67 to 71 atoms): 267 to 488 s each on 32 vCPUs (AMD EPYC, Intel Xeon).", "first relaxation of a capacitor with the learned potential PET-MAD, 7 runs (83 to 107 atoms): 11 to 18 s each on 8 vCPUs (AMD EPYC, Intel Xeon).", "r²SCAN+rVV10 relaxation of a capacitor in VASP, with steps from PET-MAD, 7 runs (83 to 107 atoms): 1,301 to 2,638 s each on 32 vCPUs (AMD EPYC, Intel Xeon).", "r²SCAN+rVV10 single point of a capacitor in VASP, with Bader charges by critic2, 3 runs (103 to 107 atoms): 644 to 960 s each on 32 vCPUs (AMD EPYC, Intel Xeon).", "PBEsol, LDA, RPBE single points of a capacitor in VASP, 3 runs (103 to 107 atoms): 667 to 1,074 s each on 32 vCPUs (AMD EPYC).", "PBEsol single point of a capacitor in VASP, 3 runs (103 to 107 atoms): 577 to 1,666 s each on 32 vCPUs (AMD EPYC, Intel Xeon).", "r²SCAN+rVV10 single point of a capacitor with spin in VASP, 3 runs (103 to 107 atoms): 1,166 to 2,287 s each on 32 vCPUs (AMD EPYC, Intel Xeon).", "TASK single point of a capacitor in VASP, 3 runs (103 to 107 atoms): 815 to 974 s each on 32 vCPUs (AMD EPYC).", "r²SCAN+rVV10 band edges and Berry phase of a crystal that repeats the film's middle in VASP, 3 runs (12 atoms): 64 to 101 s each on 32 vCPUs (AMD EPYC, Intel Xeon)."]}